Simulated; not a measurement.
{"formula": "Li2IrO4", "space_group": "C2/m", "property": "magnetocrystalline anisotropy and orbital moments", "method": {"name": "r²SCAN with spin–orbit coupling, by second variation with a local stand-in for r²SCAN's exchange–correlation kernel in the spins' response", "program": "dft", "known_error": "On 20 ferromagnetic metals in our tests, given their measured structures and orders, it had the measured easy direction for 15 and the anisotropy constant within a factor of two for 10, but another order can reverse its sign."}, "notes": ["These values belong to the calculated collinear order, which may well not be the real one, and another order would have others.", "The finest k-mesh has 2,016 points, with 93 empty bands and a smearing of 0.1 eV.", "An element's sites are numbered as they come in the structure.", "The remaining notes are on the crystal's structure and ground state.", "The ground state's two gaps alone don't show whether spin–orbit coupling has inverted the bands.", "Without a U, r²SCAN can turn an insulating oxide or halide with moments into a metal.", "The magnetic orders were compared without spin–orbit coupling, which is strong on Ir, and can change which is lowest.", "r²SCAN can give a metal moments that are too large, or that the real one lacks, and can choose the wrong order."], "caution": "The crystal's structure or ground state is in some doubt; see the notes after the results.", "structure": {"cell": {"a": 10.768, "b": 3.097, "c": 4.873, "beta": 107.99}, "sites": [["Li", "4i", 0.3335, 0, 0.4198], ["Ir", "2a", 0, 0, 0], ["O", "4i", 0.1418, 0, 0.3289], ["O", "4i", 0.4271, 0, 0.1498]], "relaxed_in": "r²SCAN", "starting_structure": "a calculated one from the Open Quantum Materials Database"}, "values": {"anisotropy_constant_MJ_per_m3": null}, "ground_state": {"method": "r²SCAN", "program": "dft", "energy_above_hull_meV_per_atom": 57, "magnetic_order": "antiferromagnetic", "kind_of_order_is_decided_in_this_method": false}, "notes_on_the_results": {"notes": ["None of the figures below is given as a value, since r²SCAN opens a gap that the crystal lacks in its ground state.", "Spin–orbit coupling is added to the collinear state by second variation. In r²SCAN the spin moments within atomic spheres are Ir ±0.34, O1 ±0.26, O2 ±0.07 μB. Without spin–orbit coupling, and on a rough k-mesh, the gap is about 0.1 eV, though the ground state's bands touch or overlap between its points.", "The easiest direction comes out as [0.44 0 1]. Spins along [−0.48 0 1] cost 38.66 meV per magnetic atom more, and along b, the hardest, 43.42. The barrier between the first two is K = 80.14 MJ/m³, to within about 0.93 from the k-points and their smearing.", "Orbital moments within atomic spheres, in second variation, with the spins along [0.44 0 1] and then along [−0.48 0 1], and positive where parallel to the atom's spin: Ir −0.250 and −0.050; O1 −0.078 and 0.010 μB.", "In the calculated order, spins are parallel out to 4.87 Å, and opposed in all of the Ir–Ir pairs at 5.60 Å and in none at 5.77 Å. The real crystal's pattern can be another.", "The remaining notes are on the crystal's structure and ground state.", "The magnetic order is undecided, since the lowest states are too close to rank with confidence."]}, "run_times": {"this_property": ["r²SCAN single point with force-theorem magnetic anisotropy, 2 runs (14 atoms, 252 k-points, spin-polarised): 32 s and 2.3 min (2,016-point k-mesh for the non-self-consistent bands) on 16 vCPUs (Intel Xeon).", "pymatgen, Ewald sums of magnetic dipoles: 1 s on 4 vCPUs (Intel Xeon).", "Together these used 46 vCPU-minutes."]}}